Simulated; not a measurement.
{"formula": "Nb2RhPt6", "space_group": "C2/m", "property": "orbital make-up of the electronic states", "method": {"name": "r²SCAN, with Löwdin's projections of the states", "program": "our DFT code", "known_error": "In our tests on 61 crystals, our DFT code and VASP agreed within 0.05 eV on a centre and 1 point on a share nine times in ten, but another choice of orbitals often changes a share by 10 to 60% of itself, and typically moves a centre by 0.1 eV, or by 0.3 for an early metal's d and 0.7 for a metal's p."}, "notes": ["Our DFT code projects the states on free atoms' orbitals, made orthogonal by Löwdin's method, and our own script averages over energy, so counts and shares are approximate.", "A shell's centre is the mean energy of the middle 80% of its filled states, over all its element's atoms, and its marks are the means around their 10% and 90% points. Its count includes its share of the bonds, so a formally empty shell has one too.", "Energies are from the Fermi level, and states are counted down to −12 eV, or −17 for Nb 4d. A shell may have gaps between its marks, so its centre is a mean and needn't be a level. Weight in a distant band can pull a mark far out, and the centre too.", "Densities of states are of both spins, and are converged to about 5%, except beside narrow peaks and in dips. Those at the Fermi level are averaged over about 0.1 eV, so beside a steep edge they take in its tail.", "The rest of the states lies in shells that aren't named, such as most elements' outer s, or in no orbital, as between the atoms. Most metals' empty p shells aren't projected on, so their neighbours' counts and shares take in part of that weight.", "These states are calculated without spin–orbit coupling, which would split Pt 5d."], "values": {"filled_shells": {"Nb 4d": {"electrons_per_atom": 4.1, "centre_eV": -3.57, "lower_mark_eV": -6.3, "upper_mark_eV": -0.7}, "Rh 4d": {"electrons_per_atom": 8.3, "centre_eV": -3.05, "lower_mark_eV": -5.7, "upper_mark_eV": -0.9}, "Pt 5d": {"electrons_per_atom": 8.9, "centre_eV": -3.78, "lower_mark_eV": -6.1, "upper_mark_eV": -1.3}}, "states_at_the_fermi_level_per_eV_per_atom": 0.51, "mean_states_per_eV_per_atom_in_ranges_from_the_fermi_level": {"−1.5 to 0 eV": 0.77, "−0.3 to 0 eV": 0.58, "0 to 0.3 eV": 0.48, "0 to 1.5 eV": 0.68}, "shares_at_the_fermi_level_percent": {"Pt 5d": 54, "Nb 4d": 19, "Rh 4d": 15, "the rest": 13}, "states_at_the_fermi_level_per_eV_per_atom_of_its_element": {"Nb 4d": 0.44, "Rh 4d": 0.66, "Pt 5d": 0.41}}, "structure": {"cell": {"a": 11.994, "b": 3.897, "c": 6.286, "beta": 108.4}, "sites": [["Nb", "4i", 0.4411, 0, 0.6797], ["Rh", "2a", 0, 0, 0], ["Pt", "4i", 0.1023, 0, 0.6662], ["Pt", "4i", 0.2188, 0, 0.3384], ["Pt", "4i", 0.3353, 0, 0.9952]], "relaxed_in": "r²SCAN", "starting_structure": "a calculated one from the Alexandria database"}, "ground_state": {"method": "r²SCAN", "program": "our DFT code", "energy_above_hull_meV_per_atom": 37, "magnetic_order": "none"}, "notes_on_the_results": {"notes": ["Within 1.5 eV of the Fermi level the density of states, per eV and atom and averaged over about 0.1 eV, is highest (1.03) at the lower end of that range. Within 1.5 eV of the Fermi level it is lowest (0.47) at +0.10 eV."]}, "run_times": {"this_property": ["Our DFT code, r²SCAN single point with density of states (9 atoms, 600 k-points, 3,564-point k-mesh for the density of states): 74 s on 16 vCPUs (AMD EPYC)."]}}